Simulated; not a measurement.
{"formula": "Ca3MgBr8", "space_group": "R-3m", "property": "one free layer's structure and bands, and the energy to peel it off the crystal", "method": {"name": "r²SCAN+rVV10, with HSE06 for the gap that is marked so", "program": "dft", "known_error": "In our tests its exfoliation energies lay within the wide scatter of measurements for three crystals and 35% under the one measurement for a fourth, the gaps of 11 monolayers were on average a fifth narrower than tunnelling spectra give on a substrate (which itself narrows them), and the ionisation energies of three dichalcogenides were within 0.15 eV of the usual values on a substrate, so that with the narrow gaps their affinities came out 0.4 to 0.6 eV too large, while wide-gap BN's ionisation energy was 1.5 eV too small. Those tests were all without HSE06."}, "notes": ["The layer's values leave out spin–orbit coupling.", "The shortest contact between the crystal's layers is Br–Br.", "The layer was relaxed with about 14 Å of vacuum between its images, keeping its symmetry, and wasn't tested for distortions or unstable vibrations. Its cell is converged to about 0.3% by its stress, with any steps made between relaxations in fixed cells.", "The space group and the ground state are the bulk crystal's, as are the sizes of the errors in the later notes, though their warnings about the method hold for the layer too.", "The remaining notes are on the crystal's structure and ground state.", "The gap of a halide in r²SCAN+rVV10 is typically 25 to 35% too narrow, by our tests."], "caution": "Some of these results are doubtful; see the notes after them.", "structure": {"free_layer": {"layer_group_in_its_standard_setting": "p-3m1", "cell": {"a": 8.243, "b": 8.243, "gamma": 120.0}, "columns": ["element", "x", "y", "height_Å"], "atoms": [["Ca", 0.0, 0.5, 0.0], ["Ca", 0.5, 0.0, 0.0], ["Ca", 0.5, 0.5, 0.0], ["Mg", 0.0, 0.0, 0.0], ["Br", 0.3333, 0.6667, -1.6], ["Br", 0.3133, 0.1567, -1.534], ["Br", 0.8433, 0.1567, -1.534], ["Br", 0.8433, 0.6867, -1.534], ["Br", 0.1567, 0.3133, 1.534], ["Br", 0.1567, 0.8433, 1.534], ["Br", 0.6867, 0.8433, 1.534], ["Br", 0.6667, 0.3333, 1.6]], "relaxed_in": "r²SCAN+rVV10"}, "bulk_crystal": {"cell": {"a": 8.261, "c": 18.808}, "sites": [["Ca", "9d", 0.5, 0, 0.5], ["Mg", "3b", 0, 0, 0.5], ["Br", "6c", 0, 0, 0.2505], ["Br", "18h", 0.1567, 0.8433, 0.5813]], "relaxed_in": "r²SCAN+rVV10", "starting_structure": "a calculated one from the Alexandria database"}}, "values": {"exfoliation_energy_meV_per_Å2": 10.2, "exfoliation_energy_meV_per_atom": 50, "layer_band_gap_eV": 5.14, "layer_gap_is_direct": true, "layer_valence_top_at": "Γ", "layer_conduction_bottom_at": "Γ", "layer_band_gap_hse06_eV": 5.8, "layer_ionisation_energy_eV": 7.91, "layer_electron_affinity_eV": 2.77, "layer_magnetic_order": "none", "layer_thickness_between_outermost_nuclei_Å": 3.2, "layer_strain_when_freed_percent": -0.2, "layer_spacing_in_the_crystal_Å": 6.27, "shortest_contact_between_layers_Å": 3.88}, "ground_state": {"method": "r²SCAN+rVV10", "program": "dft", "energy_above_hull_meV_per_atom": 13, "magnetic_order": "none"}, "notes_on_the_results": {"notes": ["Where the edges lie is less sure than the gap, since other valleys may come close.", "In HSE06, by the DFT code, at the same positions and without spin–orbit coupling, the layer's gap is 5.80 eV, direct or nearly so. The crystal's gap in HSE06 is 5.17 eV.", "The remaining notes are on the crystal's structure and ground state.", "The crystal's relaxation began in space group C2/m with 12 atoms in the primitive cell, and ended within 0.03 Å of the higher symmetry of space group R-3m."]}, "run_times": {"this_property": ["r²SCAN+rVV10 single point, 8 runs (12 atoms): from 7 s (9 k-points, cell with vacuum) to 22 s (45 k-points) on 4 vCPUs, summing to 78 s.", "r²SCAN+rVV10 relaxation in a fixed cell, 3 runs (12 atoms, 9 k-points, cell with vacuum, 4 steps): 11 to 19 s each on 4 vCPUs, summing to 49 s.", "r²SCAN+rVV10 single point with band energies, 2 runs (12 atoms, 9 k-points, cell with vacuum): 16 s (bands at 16 k-points) and 19 s (bands at 43 k-points) on 16 vCPUs (Intel Xeon).", "HSE06 single point with band energies (12 atoms, 9 k-points, bands at 1 k-point, cell with vacuum): 16 s on 32 vCPUs (Intel Xeon).", "HSE06 single point (12 atoms, 16 k-points): 8 s on 16 vCPUs (AMD EPYC).", "Together these used 28 vCPU-minutes."]}}